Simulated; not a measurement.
{"material": "amorphous In₅₈Ga₂₄Mg₁₈ oxide", "nominal_atomic_percent": {"Ga": 9.96, "In": 24.07, "Mg": 7.47, "O": 58.51}, "how_its_cells_were_made": "The learned potential PET-MAD-S 1.6 cooled 6 melts of about 100 atoms (starting temperature 3200 to 4100 K) at 71 to 680 K/ps, with its pressure corrected to DFT's, to 45% of their starting temperature, and then to 300 K in a few ps. VASP, in r²SCAN+rVV10 without spin, then relaxed each glass's atoms and volume at 0 K. Springs kept the hot anions from pairing. So fast a quench leaves more disorder than a real glass has, and the composition may really crystallise or unmix.", "cell": "Number 2 of 6. One cell's values scatter about the glass's.", "atoms_in_the_cell": {"Ga": 10, "In": 24, "Mg": 8, "O": 59}, "structure": {"method": "A learned potential's quench, last relaxed in r²SCAN+rVV10 by our DFT code.", "cubic_cell_side_angstrom": 10.775, "positions_angstrom": {"Ga": [[0.12, 7.9, 1.25], [3.4, 6.81, 6.6], [9.66, 0.85, 5.02], [7.72, 5.99, 7.68], [6.13, 4.04, 1.01], [5.9, 7.68, 4.7], [0.41, 5.26, 10.18], [4.99, 4.39, 6.85], [6.19, 8.81, 7.34], [2.05, 7.85, 9.4]], "In": [[8.78, 0.64, 8.3], [2.79, 10.0, 1.1], [5.88, 10.19, 2.7], [0.67, 2.56, 2.55], [8.44, 3.33, 6.13], [6.22, 1.3, 5.96], [0.36, 5.82, 6.85], [5.23, 7.28, 1.82], [8.92, 0.25, 1.01], [3.82, 9.98, 5.33], [1.41, 2.13, 6.02], [3.68, 0.28, 8.39], [8.13, 5.99, 0.15], [6.18, 9.6, 10.4], [8.74, 8.38, 5.64], [2.82, 5.31, 0.88], [0.97, 9.34, 6.59], [4.16, 2.25, 3.25], [9.51, 8.55, 8.9], [5.89, 2.62, 9.12], [2.55, 4.82, 4.24], [0.8, 0.46, 9.78], [3.04, 2.26, 0.33], [9.45, 5.42, 3.15]], "Mg": [[9.0, 3.1, 0.22], [6.25, 4.73, 4.21], [2.64, 3.82, 8.46], [4.97, 6.32, 9.36], [8.38, 8.28, 2.75], [7.79, 2.55, 2.94], [0.52, 9.89, 3.49], [2.61, 7.75, 3.62]], "O": [[2.6, 3.4, 2.15], [3.74, 5.54, 7.91], [5.21, 10.5, 6.94], [10.62, 10.3, 8.16], [8.23, 4.13, 4.23], [4.49, 5.42, 5.34], [2.98, 2.86, 4.83], [7.39, 1.99, 7.64], [5.99, 5.9, 0.38], [6.29, 4.96, 8.21], [3.35, 6.93, 10.41], [7.17, 0.82, 1.97], [2.35, 1.75, 9.15], [7.14, 9.08, 4.3], [1.99, 9.26, 4.72], [2.51, 9.82, 9.75], [6.42, 6.5, 3.41], [7.98, 1.46, 4.73], [9.14, 5.09, 6.95], [4.72, 8.11, 6.12], [4.49, 3.76, 0.01], [3.44, 6.16, 2.7], [9.73, 1.45, 10.05], [5.79, 3.44, 2.76], [7.11, 2.96, 10.64], [6.2, 3.41, 5.74], [10.03, 1.86, 6.56], [0.53, 1.19, 4.14], [5.58, 8.23, 8.94], [0.96, 6.33, 8.8], [1.95, 6.51, 5.38], [4.61, 9.13, 0.99], [10.28, 7.78, 7.01], [1.37, 0.91, 1.03], [0.47, 4.38, 3.66], [1.8, 4.03, 10.28], [8.17, 7.02, 9.13], [9.53, 2.17, 1.92], [5.27, 0.63, 9.68], [0.85, 6.12, 1.01], [10.13, 9.89, 5.17], [9.51, 7.25, 4.1], [6.96, 8.67, 1.45], [4.51, 8.64, 3.6], [8.24, 10.02, 9.98], [9.87, 9.56, 2.12], [7.07, 7.22, 6.4], [2.48, 8.21, 7.59], [0.34, 8.54, 10.28], [9.27, 7.0, 1.52], [2.38, 0.33, 6.66], [1.38, 3.98, 6.94], [8.07, 4.47, 1.64], [9.52, 4.66, 10.02], [4.36, 2.83, 7.74], [4.01, 0.88, 1.72], [7.91, 9.63, 7.28], [5.02, 0.64, 4.34], [1.59, 8.67, 2.19]]}}, "density": {"method": "The volume that VASP's r²SCAN+rVV10 gave after the learned potential's quench.", "known_error": "It was 4% from the measured density (root mean square) in 45 oxide glasses and dense films.", "g_per_cm3": 6.09}, "thermal_conductivity": {"method": "Calculated by the harmonic theory of Allen and Feldman, in r²SCAN+rVV10 without spin, by our plane-wave PAW DFT code. That relaxed the cell's atoms again at its volume, to 0.003 eV/Å, and found its force constants by perturbation theory, at 500 eV and Γ. They were interpolated to 4×4×4 wavevectors, with the long-ranged forces of the Born charges. A mode's diffusivity sums its couplings to the others by the heat flux, and we gave that sum's delta function a Gaussian's standard deviation of 1.1 meV, which is four spacings of the lower half of the modes. The modes have Bose–Einstein statistics, and the structure is frozen at every temperature. Anharmonicity, the long free paths of sound waves, any electrons' heat and a film's interfaces are left out.", "known_error": "It usually reads low, and it failed its check on films. For about 55 bulk oxide glasses at room temperature, it gave a median 0.8 of the measured value, and 0.65 to 1.1 for eight in ten. About a quarter of those were measured as diffusivities, which we multiplied by our own heat capacities. For 19 oxide and nitride films the median was 0.8 too, but that range was 0.5 to 1.6, and it predicted the changes between one laboratory's films no better than assuming none. In–Zn and In–Ga–Zn oxides read 0.45 to 0.75, and no oxide of Hf or Zr could be checked. Other temperatures are nearly unchecked, and the cold values can be much lower still, as Si₃N₄'s was at 100 K.", "at_300_k_w_per_m_k": 0.823, "along_x_y_and_z_at_300_k_w_per_m_k": [0.841, 0.813, 0.815], "by_temperature_w_per_m_k": {"100 K": 0.432, "150 K": 0.586, "200 K": 0.695, "250 K": 0.771, "300 K": 0.823, "400 K": 0.886, "500 K": 0.92, "600 K": 0.94}}, "dielectric_response": {"method": "Perturbation theory in r²SCAN+rVV10 by our DFT code, on a shifted 2×2×2 mesh, with the ions' part from the harmonic modes at Γ. One soft mode can dominate that part in a cell.", "known_error": "These weren't themselves checked against measurements. In 356 oxide cells both constants were a median 2% above those of a method in VASP, whose static constant erred by about 25% against measured oxides. That one was 1.6 to 1.8 times too high for five of nine films with much La or Zr, and only 0.4 to 0.6 of the four highest measured constants, those of Nb₂O₅, SrTa₂O₆, LaLuO₃ and a bismuth borate.", "electronic_dielectric_constant": 4.11, "static_dielectric_constant": 13.6, "mean_born_charges_e": {"Ga": 2.92, "In": 3.21, "Mg": 2.11, "O": -2.09}}, "notes_on_the_results": {"remarks": ["1 of the 6 melts showed Bragg peaks at first, and ended amorphous only when cooled again, faster."]}, "run_times": ["r²SCAN+rVV10 relaxation, perturbation theory with a field and Allen–Feldman sums in our DFT code (101 atoms): 607 s on 16 vCPUs (AMD EPYC)."]}